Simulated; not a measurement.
{"formula": "K2Ge(OH)6", "space_group": "R-3", "property": "electric field gradients and quadrupole couplings", "method": {"name": "r²SCAN", "program": "dft", "known_error": "In our tests on 74 crystals, 83 quadrupole couplings of various elements lay typically 10% from the measured ones, and within 25% four times in five, though small ones can be far off."}, "notes": ["The gradients are for atoms at rest. Vzz is the tensor's principal value of largest size. A coupling is the size of eQVzz/h, for the isotope's tabulated quadrupole moment Q (Stone, IAEA, INDC(NDS)-0833, 2021).", "Our tests had no ²H. Where water or a CH₃, NH₃ or NH₄ group turns, a measured coupling is an average, and can be far smaller.", "The remaining notes are on the crystal's structure and ground state.", "The gap in r²SCAN is typically 20 to 30% too narrow, by our tests."], "caution": "Some of these results are doubtful; see the notes after them.", "values": {"sites": {"K": {"Vzz_1e21_V_per_m2": -0.58, "asymmetry": 0.0, "Vzz_axis": "along c", "isotope": "39K", "quadrupole_coupling_size_MHz": 0.849, "highest_NQR_line_MHz": 0.425}, "Ge": {"Vzz_1e21_V_per_m2": -1.24, "asymmetry": 0.0, "isotope": "73Ge", "quadrupole_coupling_size_MHz": 5.89, "highest_NQR_line_MHz": 0.981}, "O": {"Vzz_1e21_V_per_m2": 11.6, "asymmetry": 0.9, "isotope": "17O", "quadrupole_coupling_size_MHz": 7.17, "highest_NQR_line_MHz": 1.93}, "H": {"Vzz_1e21_V_per_m2": 3.83, "asymmetry": 0.04, "isotope": "2H", "quadrupole_coupling_size_MHz": 0.265, "highest_NQR_line_MHz": 0.201}}}, "structure": {"cell": {"a": 6.39, "c": 12.329}, "sites": [["K", "6c", 0, 0, 0.2889], ["Ge", "3a", 0, 0, 0], ["O", "18f", 0.0572, 0.4722, 0.7547], ["H", "18f", 0.0226, 0.5785, 0.7981]], "relaxed_in": "r²SCAN", "starting_structure": "a calculated one, made by putting other elements into a structure from the Materials Project or the Crystallography Open Database and relaxing it with the learned potential PET-OMat"}, "ground_state": {"method": "r²SCAN", "program": "dft", "energy_above_hull_meV_per_atom": 0, "magnetic_order": "none"}, "notes_on_the_results": {"notes": ["Where the asymmetry is near 1, Vzz's sign and axis say little."]}, "run_times": {"this_property": ["r²SCAN single point with electric field gradients (15 atoms, 7×7×7 k-mesh): 7 s on 4 vCPUs (AMD EPYC)."]}}